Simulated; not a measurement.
{"formula": "C6H6N4O4", "space_group": "P-1", "property": "Bader charges", "method": {"name": "r²SCAN+rVV10, with Bader's analysis of the density", "program": "our DFT code", "known_error": "In our tests on over 100 crystals, our DFT code's and VASP's mean charges of an element differed by 0.01 e in the median, and by about 0.3 e at most, in perchlorates, where our DFT code's match a calculation with all the electrons."}, "notes": ["Sites are numbered by element in the order of the structure's list, and are given only where an element's atoms differ by 0.05 e or more.", "A Bader charge is not an oxidation state: in a salt it's usually smaller, and in an alloy it also counts how the atoms share the space.", "Our own script averages the atoms' charges, and gives any maximum of the density on a bond between two like atoms of a non-metal or metalloid to those atoms."], "caution": "The crystal's structure or ground state is in some doubt; see the notes after the results.", "values": {"mean_charges_e": {"C": 0.33, "H": 0.37, "O": -0.53, "N": -0.51}, "charges_of_unlike_sites_e": {"C1": 0.59, "C2": 0.01, "C3": 0.63, "C4": 0.33, "C5": 0.35, "C6": 0.05, "H1": 0.47, "H2": 0.52, "H3": 0.08, "H4": 0.49, "H5": 0.5, "H6": 0.14, "N1": -1.3, "N2": 0.29, "N3": -1.29, "N4": 0.26}, "mean_basin_volumes_Å3": {"C": 8.6, "H": 3.6, "O": 14.8, "N": 10.9}}, "structure": {"cell": {"a": 6.764, "b": 7.097, "c": 9.027, "alpha": 67.75, "beta": 87.94, "gamma": 62.58}, "sites": [["C", "2i", 0.2337, 0.136, 0.4683], ["C", "2i", 0.2351, 0.138, 0.3133], ["C", "2i", 0.2505, 0.3077, 0.1767], ["C", "2i", 0.2553, 0.3192, 0.4871], ["C", "2i", 0.2541, 0.4964, 0.1999], ["C", "2i", 0.2607, 0.4941, 0.3531], ["H", "2i", 0.2092, 0.8399, 0.5729], ["H", "2i", 0.2293, 0.9555, 0.7065], ["H", "2i", 0.2219, 0.0011, 0.2958], ["H", "2i", 0.2665, 0.1489, 0.0265], ["H", "2i", 0.2694, 0.4112, 0.9352], ["H", "2i", 0.2702, 0.6332, 0.3684], ["O", "2i", 0.2425, 0.8506, 0.1002], ["O", "2i", 0.2518, 0.6972, 0.9313], ["O", "2i", 0.265, 0.1762, 0.7622], ["O", "2i", 0.2911, 0.4906, 0.6488], ["N", "2i", 0.2113, 0.9709, 0.5912], ["N", "2i", 0.2498, 0.6914, 0.0706], ["N", "2i", 0.2606, 0.2892, 0.035], ["N", "2i", 0.2711, 0.3294, 0.6399]], "relaxed_in": "r²SCAN+rVV10", "starting_structure": "a measured one from the Crystallography Open Database"}, "ground_state": {"method": "r²SCAN+rVV10", "program": "our DFT code", "energy_above_hull_meV_per_atom": 444, "magnetic_order": "none"}, "notes_on_the_results": {"notes": ["The remaining notes are on the crystal's structure and ground state.", "Its volume ends 7% smaller than in the measured structure from which it began. The calculation leaves out thermal and zero-point expansion.", "In our tests on crystals of molecules, so narrow a gap in r²SCAN+rVV10 was typically 25 to 40% narrower than HSE06's, which may itself be too narrow."]}, "run_times": {"this_property": ["Our DFT code, r²SCAN+rVV10 single point with Bader charges (40 atoms, 120 k-points): 24 s on 16 vCPUs (AMD EPYC)."]}}